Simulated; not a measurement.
{"formula": "K2Zn2SbAs", "space_group": "P-6m2", "property": "spin–orbit splittings at the band edges", "method": {"name": "r²SCAN with spin–orbit coupling", "program": "dft", "known_error": "In our tests on 11 semiconductors with no atom heavier than tellurium, r²SCAN's split-off energies were typically 5% under the measured ones (in Carrier and Wei, arXiv:cond-mat/0403409), while its gaps are usually too narrow, and its spin splittings have had only one test against measurement (Sakano et al., arXiv:1205.3005)."}, "notes": ["The bands, and so the gap, were made self-consistent with spin–orbit coupling, with no atom moved."], "caution": "The crystal's structure or ground state is in some doubt; see the notes after the results.", "structure": {"cell": {"a": 4.369, "c": 10.223}, "sites": [["K", "2g", 0, 0, 0.2417], ["Zn", "1c", "1/3", "2/3", 0], ["Zn", "1f", "2/3", "1/3", 0.5], ["Sb", "1d", "1/3", "2/3", 0.5], ["As", "1e", "2/3", "1/3", 0]], "relaxed_in": "r²SCAN+rVV10", "starting_structure": "a calculated one from the Open Quantum Materials Database"}, "values": {"r²SCAN_gap_without_the_coupling_eV": 0.07, "r²SCAN_gap_with_the_coupling_eV": 0.0}, "ground_state": {"method": "r²SCAN+rVV10", "program": "dft", "energy_above_hull_meV_per_atom": 28, "magnetic_order": "none"}, "notes_on_the_results": {"notes": ["With the coupling any gap is under 0.05 eV in this functional, so there are no band edges to tell of.", "HSE06 with the coupling keeps a gap, of 0.21 eV.", "The remaining notes are on the crystal's structure and ground state.", "In r²SCAN+rVV10, a gap as narrow as this crystal's is often half the real one, or less."]}, "run_times": {"this_property": ["r²SCAN single point, 3 runs (6 atoms): from 8 s (81 k-points) to 12 s (324 k-points) on 4 vCPUs (Intel Xeon), summing to 31 s.", "r²SCAN single point with band energies, 2 runs (6 atoms, 324 k-points): 17 s (bands at 3 k-points) and 18 s (bands at 128 k-points) on 4 vCPUs (Intel Xeon).", "r²SCAN+SOC single point with band energies (6 atoms, 256 k-points, with a search for the band edges over many further k-points): 20 s on 16 vCPUs (Intel Xeon).", "Together these used 9.7 vCPU-minutes."]}}